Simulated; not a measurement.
{"formula": "Cs2SiTeSeS", "space_group": "C2/m", "property": "relaxed structure and formation energy", "method": {"name": "r²SCAN+rVV10", "program": "dft"}, "notes": ["The values with spin–orbit coupling rest on a further run, with no atom moved. All the others leave it out.", "The hull is built from a list of measured and predicted phases of these elements, in the same method. Most of those were relaxed by a learned potential and then loosely by DFT, which in a few left the potential's cell as it was.", "A label such as Cs1 counts that element's sites, in the structure's order.", "Our list of phases has no other structure of this formula, so none was compared.", "The gap in r²SCAN+rVV10 is typically 20 to 30% too narrow, by our tests."], "structure": {"cell": {"a": 14.337, "b": 7.462, "c": 10.427, "beta": 126.07}, "sites": [["Cs", "4i", 0.0716, 0, 0.3494], ["Cs", "4i", 0.2699, 0, 0.1609], ["Si", "4i", 0.3929, 0, 0.8323], ["Te", "4i", 0.4024, 0, 0.6045], ["Se", "4i", 0.2174, 0, 0.7749], ["S", "4g", 0, 0.2827, 0]], "relaxed_in": "r²SCAN+rVV10", "before_relaxation": {"source": "a calculated one from the Open Quantum Materials Database", "space_group": "C2/m", "cell": {"a": 14.929, "b": 7.625, "c": 10.771, "beta": 127.01}, "sites": [["Cs", "4i", 0.0724, 0, 0.3571], ["Cs", "4i", 0.2877, 0, 0.1743], ["Si", "4i", 0.392, 0, 0.8377], ["Te", "4i", 0.393, 0, 0.6078], ["Se", "4i", 0.2215, 0, 0.7845], ["S", "4g", 0, 0.2867, 0]]}}, "values": {"formation_energy_eV_per_atom": -1.131, "energy_above_hull_meV_per_atom": 1, "cohesive_energy_eV_per_atom": 3.57, "band_gap_eV": 2.47, "gap_is_direct": false, "least_direct_gap_eV": 2.6, "density_g_per_cm3": 3.92, "volume_Å3_per_atom": 37.57, "magnetic_order": "none", "formation_energy_with_spin_orbit_eV_per_atom": -1.129, "band_gap_with_spin_orbit_eV": 2.41, "least_direct_gap_with_spin_orbit_eV": 2.52, "dimensions_of_bonding": 3, "is_polar": false, "nearest_neighbours_Å": {"Si–S": 2.21, "Si–Se": 2.22, "Si–Te": 2.46, "Cs–Se": 3.54}, "neighbours": {"Cs1": "2 Se at 3.54 and 3.62 Å, 3 Te (2 at 3.75 and 1 at 3.84 Å) and 2 S at 3.79 Å", "Cs2": "3 Se (1 at 3.63 and 2 at 3.78 Å), 2 Te at 3.81 and 3.83 Å and 2 S at 3.82 Å", "Si": "2 S at 2.21 Å, 1 Se at 2.22 Å and 1 Te at 2.46 Å [SiS₂SeTe tetrahedron, angles 94 to 116°]", "Te": "1 Si at 2.46 Å and 5 Cs at 3.75 to 3.84 Å", "Se": "1 Si at 2.22 Å and 5 Cs at 3.54 to 3.78 Å", "S": "2 Si at 2.21 Å (86° apart) and 4 Cs (2 at 3.79 and 2 at 3.82 Å)"}, "shortest_distances_of_other_pairs_Å": {"Si–Si": 3.0}, "lowest_mixture_of_other_formulas": [{"formula": "Cs2SiSe2S", "space_group": "C2/m", "share_of_atoms": 0.5, "formation_energy_eV_per_atom": -1.249, "structure_is_from": "OQMD"}, {"formula": "Cs3SiTe3", "space_group": "C2/m", "share_of_atoms": 0.233, "formation_energy_eV_per_atom": -1.022, "structure_is_by_analogy": true}, {"formula": "Cs2Si2S5", "space_group": "C2/c", "share_of_atoms": 0.15, "formation_energy_eV_per_atom": -1.208, "structure_is_by_analogy": true}, {"formula": "Cs2SiTe4", "space_group": "C2/m", "share_of_atoms": 0.117, "formation_energy_eV_per_atom": -0.753, "structure_is_by_analogy": true}], "energy_above_that_mixture_meV_per_atom": 1}, "notes_on_the_results": {"notes": ["DFT reaches this structure both by itself and after a learned potential has taken the relaxation's first steps. No distortion of lower symmetry was looked for, except any that an order of spins or orbitals brings, so the crystal may be unstable against one.", "Through its 1 Te, 1 Se and 2 S, Si shares an edge with 1 Si. That count leaves out Cs.", "The formation energy is relative to bcc Cs, diamond Si, trigonal Te, trigonal Se and orthorhombic S₈.", "No moments survive from a start with parallel spins.", "The band gap is indirect, from the zone-boundary point k = (1, 0, 0) to the zone-boundary point k = (1, 0, −0.5). The least direct gap lies at a point near k = (0.62, 0, 0.03). Here k is in the reciprocal axes of the conventional cell."], "on_the_method": {"known_error": "On compounds with a large volume per atom in our tests, it missed measured formation enthalpies by 0.06 eV per atom and volumes by 1.7% on average. Its competing phases and elements may have used any of our builds. Put on one zero, their energies agreed within 0.13 meV per atom in nine of ten, but about one magnetic run in fifty ended in another state."}}, "run_times": {"relaxation_and_ground_state": ["The learned potential PET-MAD, first guess at the structure, which DFT may not use (12 atoms): 17 s on 4 vCPUs (Intel Xeon).", "r²SCAN+rVV10 single point, 3 runs (12 atoms): from 15 s (18 k-points) to 36 s (24 k-points, spin-polarised) on 4 vCPUs (Intel Xeon), summing to 86 s.", "r²SCAN+rVV10 relaxation, 3 runs (12 atoms): from 6 s (16 k-points, 5 steps) to 10 s (96 k-points, 2 steps) on 16 vCPUs (AMD EPYC), summing to 25 s.", "r²SCAN+rVV10 single point with band energies, 2 runs (12 atoms, 24 k-points): 6 s (bands at 32 k-points) and 18 s (bands at 65 k-points) on 16 vCPUs.", "r²SCAN+rVV10 single point with band energies (12 atoms, 24 k-points, bands at 11 k-points): 14 s on 4 vCPUs (Intel Xeon).", "r²SCAN+rVV10+SOC single point with band energies (12 atoms, 18 k-points, bands at 12 k-points): 21 s on 16 vCPUs (Intel Xeon).", "Together these used 26 vCPU-minutes."]}}